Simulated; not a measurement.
{"material": "amorphous SiO₂/largely crystalline HfO₂ with an oxide layer of 50% Ca and 50% Sc", "family": "dipole layers between amorphous silica and largely crystalline hafnia", "design": {"dopant": "Sc", "codopant": "Ca", "share": 50}, "added_cations_1e14_per_cm2": {"Ca": 3.63, "Sc": 3.63}, "method": "Learned potentials made this structure. NEP89 quenched the two films, and PET-MAD relaxed them, and then, with every mass set to 25 u, melted the middle of the stack at 5000 K, held it at 3200 K for 4.5 ps, cooled it to 1400 K in 9 ps and then to 100 K, and relaxed it. r²SCAN at 500 eV (PAW, Γ point, dipole correction) then relaxed it for up to 12 steps, towards 0.12 eV/Å. Atoms tagged 0 stayed where the potentials put them, and those tagged 2 moved as one body. The undoped stacks' and crystalline oxides' values were calculated beforehand in the DFT code, with the same PAW files. A threshold shift is the vacuum step of a blank, which is the same stack with a layer of HfO₂, less this stack's.", "check_against_measurements": "This method missed its check: for six elements, differences between mean shifts were 0.32 V off, where 0.25 was allowed and predicting no change gives 0.44. That supports a large change's direction, and not its size. The other quantities are unchecked. No measured shift was compared for Ca. Measured with Sc alone, in other stacks: −0.05 V for a whole film of its oxide, with fixed charge taken out (Adachi et al., ECS Transactions 11(4), 157, 2007).", "limits": "There is no silicon channel, gate metal or fixed charge, and the layer was put at the interface by hand. The potentials have no explicit long-range electrostatics. PET-MAD's energies favour large dipoles more than r²SCAN's do, so it probably exaggerates differences between layers. The slab's free faces can set its gap. The melt's height is fixed by an assumed volume for each oxide, which the added thickness mostly repeats.", "note": "This is one small glass. Its step scatters from glass to glass by 0.6 to 1.2 V, depending on the layer, so only the mean of many is a prediction. A state's shares are as the DFT code divides it among the atoms, and another division would give other shares.", "zero_of_the_shifts": "The blank only adds HfO₂ to HfO₂, which should shift nothing, yet its vacuum step lies 0.26 ± 0.05 V from that of the stack with no layer, for an unknown cause. So the zero of these shifts is unsure by about that much, and those from the blank were mostly more negative than the measured ones.", "threshold_shift_of_all_cells_V": {"mean": -0.496, "standard_error": 0.076, "cells": 128, "mean_from_the_stack_with_no_layer": -0.231}, "r2SCAN": {"vacuum_step_hafnia_less_silica_eV": -0.931, "slab_gap_eV": 3.989, "highest_filled_state_shares": {"O": 0.92, "Si": 0.01, "Hf": 0.0, "Ca": 0.04, "Sc": 0.02}, "lowest_empty_state_shares": {"O": 0.4, "Si": 0.0, "Hf": 0.6, "Ca": 0.0, "Sc": 0.0}, "threshold_shift_V": -0.899, "largest_force_left_eV_per_angstrom": 0.1, "dopants": {"Ca": {"effective_coordination_number": 5.12, "oxygen_bond_angstrom": 2.352, "share_of_its_oxygens_on_Si": 0.67, "share_of_its_oxygens_on_Hf": 0.43}, "Sc": {"effective_coordination_number": 4.91, "oxygen_bond_angstrom": 2.083, "share_of_its_oxygens_on_Si": 0.3, "share_of_its_oxygens_on_Hf": 0.65}}, "Si_O_Si_bridges": 41, "oxygens_on_one_Si": 14, "O_O_bonds": 0}, "structure_from_the_learned_potentials": {"cell_angstrom": [10.5, 10.5, 29.0], "elements": "O O Si O O Si O O O O Si Si O Si O O Si Si Si O Si O O O Si Si O O O O Si Si O O O O Si O O O O O Si O Si Si O Si O O O O Si O O O O O O O O Si O Si Si Si O O Si O O O O O Hf O O O O O O Hf Hf Hf Hf O Hf Hf O O O O O O O Hf O Hf O O O O O O Hf O Hf Hf O O Hf O Hf O O O O O Hf Hf Hf O O Hf O O O Hf O O O Hf Hf O O Hf O O O O Hf Hf O O Ca Sc O O Sc Sc Ca Sc O Ca O O O Ca O O O O", "tags": "100111001101111001110010100101000110100000010100001100010110011111110101211221212111122111112222212112211222112221221111111122221112212212112222111111111111111111", "positions_angstrom": [[0.255, 4.537, 14.569], [4.109, 6.675, 7.581], [1.584, 4.051, 8.104], [9.197, 9.49, 12.261], [7.082, 5.851, 11.316], [2.037, 3.1, 10.862], [2.352, 7.379, 5.828], [8.678, 5.124, 7.721], [4.762, 1.377, 10.336], [8.302, 3.896, 9.704], [1.629, 8.667, 6.548], [7.322, 5.934, 12.951], [0.703, 0.654, 12.907], [2.019, 8.616, 9.804], [7.071, 0.734, 11.973], [1.655, 8.47, 8.175], [7.398, 9.168, 8.637], [1.396, 7.715, 15.542], [8.254, 10.423, 11.305], [1.175, 3.265, 12.177], [3.836, 0.393, 6.406], [2.869, 3.189, 7.636], [2.847, 7.873, 14.893], [0.127, 3.354, 7.94], [9.918, 5.9, 14.387], [7.943, 5.652, 6.357], [7.91, 9.407, 5.537], [0.864, 9.37, 10.679], [6.96, 10.434, 7.717], [2.631, 7.334, 10.503], [5.672, 6.67, 8.001], [6.789, 10.482, 6.096], [5.194, 10.15, 5.856], [2.205, 1.661, 10.042], [1.663, 9.205, 19.227], [5.534, 3.272, 6.762], [0.051, 10.34, 11.714], [0.074, 8.82, 6.06], [6.182, 8.06, 8.697], [6.534, 6.389, 6.67], [7.602, 4.289, 5.485], [2.514, 9.981, 6.154], [3.943, 3.288, 6.407], [3.284, 9.719, 9.926], [9.007, 8.393, 6.263], [5.898, 0.624, 13.115], [3.984, 0.674, 8.012], [2.973, 6.073, 6.575], [8.116, 2.613, 7.388], [3.692, 1.853, 5.652], [9.52, 0.793, 10.739], [1.669, 4.22, 9.722], [9.042, 3.619, 8.236], [3.614, 4.779, 5.753], [7.008, 1.477, 5.452], [0.399, 7.202, 14.299], [8.846, 6.849, 5.71], [3.569, 3.57, 11.304], [5.58, 3.258, 15.801], [8.65, 8.45, 7.861], [5.913, 5.393, 8.969], [3.496, 0.783, 9.547], [6.574, 4.712, 13.802], [5.299, 4.632, 14.922], [4.891, 2.628, 11.375], [6.91, 4.696, 10.155], [6.875, 9.484, 19.202], [6.11, 3.519, 10.883], [7.038, 2.917, 6.222], [7.522, 9.502, 10.177], [1.665, 5.462, 7.326], [5.031, 1.984, 12.84], [0.489, 5.969, 23.542], [9.308, 4.17, 17.757], [2.803, 4.349, 19.387], [8.129, 7.71, 21.533], [5.409, 0.715, 21.728], [1.325, 3.963, 18.09], [8.174, 2.458, 23.487], [4.102, 9.464, 19.898], [0.484, 2.469, 23.547], [2.962, 7.714, 19.449], [0.08, 9.609, 18.051], [0.068, 5.782, 18.134], [5.522, 5.965, 18.103], [0.482, 9.472, 23.548], [6.881, 4.21, 23.115], [8.064, 7.736, 19.393], [8.605, 9.22, 15.823], [4.223, 0.722, 17.852], [5.782, 8.913, 15.855], [6.992, 7.399, 17.66], [8.129, 4.208, 21.529], [8.173, 9.455, 23.493], [5.408, 4.215, 21.725], [1.631, 7.72, 23.119], [0.159, 0.717, 21.731], [2.879, 0.578, 19.343], [2.879, 7.726, 21.532], [3.709, 2.488, 19.751], [9.256, 0.684, 17.712], [8.129, 0.707, 21.535], [5.408, 7.718, 21.727], [9.186, 2.444, 19.9], [5.362, 2.544, 17.818], [0.156, 7.72, 21.732], [4.293, 2.465, 22.014], [6.88, 7.71, 23.118], [6.606, 2.394, 19.504], [5.719, 5.921, 15.917], [1.629, 0.72, 23.122], [8.178, 5.954, 23.488], [9.544, 2.464, 22.016], [6.684, 4.227, 17.853], [5.732, 2.463, 23.542], [2.925, 9.471, 23.492], [4.07, 4.325, 17.81], [1.217, 0.994, 18.339], [7.996, 4.138, 19.422], [7.41, 7.679, 15.693], [8.019, 0.582, 15.868], [9.22, 2.116, 15.389], [1.303, 6.436, 16.611], [7.939, 0.787, 19.358], [2.88, 4.218, 21.529], [2.93, 5.97, 23.483], [2.927, 2.473, 23.49], [9.546, 5.964, 22.016], [6.943, 7.327, 13.712], [6.842, 5.996, 19.668], [4.138, 5.917, 19.87], [9.542, 9.467, 22.019], [6.878, 0.71, 23.119], [9.329, 9.56, 19.867], [5.736, 5.963, 23.539], [4.297, 5.966, 22.01], [6.659, 0.771, 14.501], [0.158, 4.214, 21.731], [9.356, 5.832, 19.864], [9.7, 7.687, 18.128], [1.634, 4.217, 23.117], [4.292, 9.467, 22.017], [5.731, 9.463, 23.545], [2.879, 0.724, 21.535], [4.87, 8.336, 11.013], [0.174, 2.371, 17.252], [5.047, 9.765, 12.924], [4.271, 7.671, 17.94], [5.391, 9.452, 17.782], [0.432, 2.415, 13.968], [2.785, 5.816, 12.397], [4.664, 8.164, 14.191], [0.922, 9.028, 16.357], [7.944, 4.022, 15.879], [8.86, 6.124, 15.639], [6.755, 1.011, 17.382], [4.505, 7.03, 12.64], [2.291, 4.418, 15.894], [1.621, 6.139, 19.41], [1.373, 2.378, 15.688], [8.938, 5.723, 13.086], [3.829, 4.754, 14.329]]}, "structure_after_r2SCAN": {"cell_angstrom": [10.5, 10.5, 29.0], "elements": "O O Si O O Si O O O O Si Si O Si O O Si Si Si O Si O O O Si Si O O O O Si Si O O O O Si O O O O O Si O Si Si O Si O O O O Si O O O O O O O O Si O Si Si Si O O Si O O O O O Hf O O O O O O Hf Hf Hf Hf O Hf Hf O O O O O O O Hf O Hf O O O O O O Hf O Hf Hf O O Hf O Hf O O O O O Hf Hf Hf O O Hf O O O Hf O O O Hf Hf O O Hf O O O O Hf Hf O O Ca Sc O O Sc Sc Ca Sc O Ca O O O Ca O O O O", "tags": "100111001101111001110010100101000110100000010100001100010110011111110101211221212111122111112222212112211222112221221111111122221112212212112222111111111111111111", "positions_angstrom": [[0.794, 4.242, 14.333], [4.109, 6.675, 7.581], [1.584, 4.051, 8.104], [9.214, 9.572, 12.27], [7.492, 5.777, 11.124], [1.96, 3.075, 10.796], [2.352, 7.379, 5.828], [8.678, 5.124, 7.721], [4.706, 1.391, 10.36], [8.243, 3.743, 9.663], [1.629, 8.667, 6.548], [7.932, 5.773, 12.686], [1.025, 0.36, 12.74], [2.098, 8.524, 9.778], [7.303, 1.005, 11.719], [1.655, 8.47, 8.175], [7.398, 9.168, 8.637], [2.176, 7.385, 15.148], [8.405, 10.493, 11.182], [0.898, 3.024, 11.935], [3.836, 0.393, 6.406], [2.869, 3.189, 7.636], [3.603, 7.529, 14.446], [0.127, 3.354, 7.94], [10.587, 5.642, 14.022], [7.943, 5.652, 6.357], [7.91, 9.407, 5.537], [0.844, 8.994, 10.694], [6.96, 10.434, 7.717], [2.929, 7.331, 10.402], [5.672, 6.67, 8.001], [6.789, 10.482, 6.096], [5.194, 10.15, 5.856], [2.163, 1.707, 9.886], [2.485, 8.909, 18.733], [5.534, 3.272, 6.762], [0.174, 10.138, 11.628], [0.074, 8.82, 6.06], [6.182, 8.06, 8.697], [6.534, 6.389, 6.67], [7.602, 4.289, 5.485], [2.514, 9.981, 6.154], [3.943, 3.288, 6.407], [3.192, 9.782, 9.942], [9.007, 8.393, 6.263], [6.26, 0.701, 12.965], [3.984, 0.674, 8.012], [2.973, 6.073, 6.575], [8.116, 2.613, 7.388], [3.692, 1.853, 5.652], [9.769, 0.613, 10.552], [1.729, 4.268, 9.703], [9.042, 3.619, 8.236], [3.614, 4.779, 5.753], [7.008, 1.477, 5.452], [1.209, 6.832, 13.875], [8.846, 6.849, 5.71], [3.44, 3.441, 11.476], [6.231, 3.03, 15.485], [8.65, 8.45, 7.861], [5.913, 5.393, 8.969], [3.453, 0.817, 9.52], [7.262, 4.497, 13.512], [5.996, 4.422, 14.636], [4.854, 2.63, 11.418], [6.928, 4.655, 10.098], [7.685, 9.214, 18.913], [5.953, 3.657, 10.887], [7.038, 2.917, 6.222], [7.559, 9.515, 10.17], [1.665, 5.462, 7.326], [5.214, 1.956, 12.84], [1.327, 5.682, 23.137], [10.048, 3.939, 17.364], [3.578, 4.083, 19.006], [8.967, 7.423, 21.128], [6.247, 0.428, 21.324], [2.063, 3.674, 17.772], [9.012, 2.171, 23.083], [4.91, 9.19, 19.489], [1.322, 2.182, 23.142], [3.765, 7.438, 19.046], [0.858, 9.336, 17.614], [0.855, 5.51, 17.746], [6.3, 5.695, 17.757], [1.32, 9.184, 23.144], [7.72, 3.922, 22.71], [8.884, 7.465, 19.016], [9.395, 8.994, 15.423], [4.948, 0.442, 17.451], [6.604, 8.791, 15.541], [7.729, 7.195, 17.342], [8.968, 3.92, 21.125], [9.012, 9.168, 23.089], [6.247, 3.928, 21.32], [2.469, 7.433, 22.714], [0.997, 0.43, 21.326], [3.644, 0.29, 18.945], [3.717, 7.439, 21.128], [4.55, 2.213, 19.322], [9.987, 0.378, 17.299], [8.967, 0.419, 21.13], [6.247, 7.431, 21.322], [10.034, 2.164, 19.458], [6.094, 2.272, 17.514], [0.995, 7.432, 21.328], [5.132, 2.178, 21.609], [7.718, 7.423, 22.713], [7.418, 2.127, 19.171], [6.497, 5.668, 15.634], [2.467, 0.432, 22.718], [9.017, 5.667, 23.083], [10.383, 2.177, 21.612], [7.427, 3.933, 17.51], [6.571, 2.176, 23.137], [3.763, 9.184, 23.088], [4.804, 4.079, 17.434], [1.946, 0.711, 18.025], [8.78, 3.862, 19.037], [8.179, 7.483, 15.402], [8.609, 0.286, 15.5], [9.727, 1.871, 15.067], [2.094, 6.117, 16.208], [8.734, 0.509, 18.98], [3.718, 3.93, 21.124], [3.768, 5.683, 23.078], [3.765, 2.186, 23.086], [10.385, 5.676, 21.611], [7.53, 7.13, 13.491], [7.667, 5.713, 19.294], [4.946, 5.64, 19.482], [10.381, 9.179, 21.615], [7.716, 0.423, 22.715], [10.171, 9.27, 19.459], [6.574, 5.676, 23.134], [5.135, 5.679, 21.606], [7.175, 0.723, 14.258], [0.997, 3.927, 21.326], [10.182, 5.562, 19.477], [10.476, 7.407, 17.71], [2.472, 3.93, 22.712], [5.13, 9.18, 21.613], [6.57, 9.176, 23.141], [3.718, 0.437, 21.131], [5.014, 8.599, 10.813], [0.823, 2.11, 17.046], [5.525, 9.778, 12.751], [5.058, 7.398, 17.544], [6.18, 9.201, 17.501], [0.828, 2.123, 13.778], [3.322, 6.011, 12.367], [5.454, 8.04, 13.865], [1.698, 8.711, 15.923], [8.65, 3.819, 15.516], [9.586, 5.952, 15.29], [7.473, 0.703, 17.11], [5.151, 7.075, 12.244], [3.013, 4.01, 15.55], [2.43, 5.88, 18.995], [1.926, 2.073, 15.429], [9.56, 5.604, 12.743], [4.538, 4.644, 14.04]]}, "run_times": ["melt and quench of 2 cells with the learned potential PET-MAD, 64 runs (162 atoms): 2,606 to 8,072 s each on 4 vCPUs (AMD EPYC, Intel Xeon).", "r²SCAN relaxation, 128 runs (162 atoms): 84 to 991 s each on 16 vCPUs (AMD EPYC, Intel Xeon).", "HSE06 single point, 4 runs (162 atoms): 425 to 813 s each on 16 vCPUs (AMD EPYC, Intel Xeon)."]}